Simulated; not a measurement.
{"formula": "V2Mn3CoGa2", "space_group": "R3m", "property": "Bader charges", "method": {"name": "r²SCAN, with Bader's analysis of the density", "program": "our DFT code", "known_error": "In our tests on over 100 crystals, our DFT code's and VASP's mean charges of an element differed by 0.01 e in the median, and by about 0.3 e at most, in perchlorates, where our DFT code's match a calculation with all the electrons."}, "notes": ["Sites are numbered by element in the order of the structure's list, and are given only where an element's atoms differ by 0.05 e or more.", "A Bader charge is not an oxidation state: in a salt it's usually smaller, and in an alloy it also counts how the atoms share the space.", "Our own script averages the atoms' charges, and gives any maximum of the density on a bond between two like atoms of a non-metal or metalloid to those atoms.", "Electrons between the atoms, as in an electride, count as an atom's unless the density has a maximum there.", "The remaining notes are on the crystal's structure and ground state.", "r²SCAN puts the magnetic metals Cr, Fe and Co too low in energy beside many of their compounds, so one that has been made can seem unstable, most of all where that element is among its competing phases.", "r²SCAN can give a metal moments that are too large, or that the real one lacks, and can choose the wrong order.", "r²SCAN's large moments on Mn made several metals' volumes over 5% too large in our tests."], "values": {"mean_charges_e": {"V": 0.69, "Mn": 0.03, "Co": -0.53, "Ga": -0.47}, "charges_of_unlike_sites_e": {"V1": 0.63, "V2": 0.75}, "mean_basin_volumes_Å3": {"V": 11.6, "Mn": 13.1, "Co": 14.1, "Ga": 15.3}}, "structure": {"cell": {"a": 4.237, "c": 20.632}, "sites": [["V", "3a", 0, 0, 0], ["V", "3a", 0, 0, 0.5018], ["Mn", "3a", 0, 0, 0.1251], ["Mn", "3a", 0, 0, 0.3786], ["Mn", "3a", 0, 0, 0.6272], ["Co", "3a", 0, 0, 0.8753], ["Ga", "3a", 0, 0, 0.2497], ["Ga", "3a", 0, 0, 0.754]], "relaxed_in": "r²SCAN", "starting_structure": "a calculated one from the Materials Project"}, "ground_state": {"method": "r²SCAN", "program": "our DFT code", "energy_above_hull_meV_per_atom": 71, "magnetic_order": "ferrimagnetic"}, "run_times": {"this_property": ["Our DFT code, r²SCAN single point with Bader charges (8 atoms, 864 k-points, spin-polarised): 3.0 min on 4 vCPUs (AMD EPYC)."]}}